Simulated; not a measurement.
{"formula": "Ba3Hf2S7", "space_group": "I4/mmm", "property": "lattice thermal conductivity", "of": {"temperature_K": 300}, "method": {"name": "harmonic phonons by finite displacements in r²SCAN+rVV10", "program": "Our DFT code for the forces and phonopy 4.13 for the interpolation, with our own scripts for the force constants and sums", "known_error": "In our tests of r²SCAN, 11 of 136 crystals with a measured structure had an imaginary mode, and in 7 crystals whose lowest mode was at 20i to 73i cm⁻¹, VASP's lay within 9 cm⁻¹ of it."}, "notes": ["Wavevectors q are in the reciprocal axes of the conventional cell.", "The values leave out spin–orbit coupling."], "caution": "Some of these results are doubtful; see the notes after them.", "values": {"conductivity_W_per_m_K": null}, "structure": {"cell": {"a": 4.954, "c": 25.551}, "sites": [["Ba", "2a", 0, 0, 0], ["Ba", "4e", 0, 0, 0.1814], ["Hf", "4e", 0, 0, 0.4002], ["S", "2b", 0, 0, 0.5], ["S", "4e", 0, 0, 0.3024], ["S", "8g", 0, 0.5, 0.0958]], "relaxed_in": "r²SCAN+rVV10", "starting_structure": "a calculated one from the Alexandria database"}, "ground_state": {"method": "r²SCAN+rVV10", "program": "our DFT code", "energy_above_hull_meV_per_atom": 5, "magnetic_order": "none"}, "notes_on_the_results": {"notes": ["No conductivity was calculated, since the Boltzmann equation needs every phonon to be real.", "There are imaginary modes at 2 of the 4 wavevectors that were calculated. The lowest calculated mode is 56i cm⁻¹ at q = (1/2, 1/2, 0). It has 90% of its kinetic energy on S. S moves furthest. So the crystal would distort at 0 K, unless zero-point motion prevents it. Heat can make such a structure stable, which harmonic phonons can't show.", "The remaining notes are on the crystal's structure and ground state.", "At its size, the gap in r²SCAN+rVV10 is typically 20 to 40% too narrow, by our tests, and can be under half the real one."]}, "run_times": {"this_property": ["Our DFT code, r²SCAN+rVV10 single point (12 atoms, 200 k-points): 22 s on 4 vCPUs (AMD EPYC).", "Our DFT code, r²SCAN+rVV10 single point, 37 runs: from 19 s (12 atoms, 200 k-points) to 52 s (24 atoms, 100 k-points) on 16 vCPUs, summing to 22 min.", "Our DFT code, r²SCAN DFPT permittivity and Born charges with their ground state (12 atoms, 100 k-points, further k-points of its own for the field's response): 45 s on 16 vCPUs (AMD EPYC).", "phonopy, phonon spectrum and thermal properties from given force constants (12 atoms): 2 s on 4 vCPUs (AMD EPYC).", "phonopy, phonon density of states from given force constants (12 atoms): 2 s on 4 vCPUs (AMD EPYC).", "Together these used 6.0 vCPU-hours."]}}